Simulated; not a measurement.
{"material": "AuIn₂ on β-Ga₂O₃(001)", "family": "contacts to zinc oxide and gallium oxide", "design": {"semiconductor": "beta-Ga2O3", "face": "(001)", "contact": "AuIn2"}, "name": "AuIn₂ on β-Ga₂O₃(001)", "semiconductor": "beta-Ga2O3", "semiconductor_face": "(001)", "contact": "AuIn2", "contact_structure": "relaxed from COD 9009001", "contact_space_group": "Fm-3m", "spin": "none, so any magnetic order is left out", "terminating_element": null, "segregated_element": null, "method": "Periodic cells of alternating semiconductor and contact, each with two interfaces and its own orientation of the contact, which takes the strain. The learned potential PET-MAD chose each cell's endings and arrangement. The DFT code then relaxed all but the semiconductor's middle in r²SCAN (PAW, 480 eV). A barrier joins r²SCAN's Fermi level to the bulk's HSE06 band edges through the electrostatic potential in that middle. It and the interface energy are means of the cell's two interfaces. The interface energy is against the bulk semiconductor and the strained contact, whose strain energy is the learned potential's, at the chemical potentials given, which are in the middle of any range that is left free, and against the pure element for any added atoms. That with no reservoir has each cell at the potentials that favour it least, of those that the two crystals allow. A relaxation has settled once its forces are under 0.12 eV/Å and the next step promises under 0.03 eV, or once they are under 0.35 eV/Å and two steps have gained under 0.03 eV.", "check_against_measurements": {"summary": "This method failed its comparison with measurements on such contacts. Against published electron barriers of 28 contacts on ZnO and β-Ga₂O₃, it was 0.57 eV off (root mean square), and 0.28 eV too low on average. The difference between two contacts was 0.75 eV off, which is worse than the 0.25 eV of predicting none, as it makes barriers vary with the metal far more than measured ones do. Compounds and interface energies are unchecked. That comparison came before the search was made to favour stoichiometric faces, and a rerun of most of its cases was still worse than predicting none. The calculated gaps of ZnO and β-Ga₂O₃ are only 2.50 and 4.19 eV, against a measured 3.35 (as quoted in Allen's thesis, University of Canterbury, 2008) and 4.88 (as quoted by Mock et al., Physical Review B 96, 245205, 2017), so hole barriers are probably too low. So these values are this method's, and aren't known to be a real contact's.", "properties": {}}, "notes": ["every interface is clean and at 0 K; the search lets the outer 3 to 4 Å of each crystal mix, which for a reactive metal can take up most or all of the contact, as that may be only 11 Å thick", "the search is short and can miss the lowest arrangement, and the barriers have no image lowering or band bending", "the k-mesh is shifted to leave out the zone's centre, so states at a band's very edge aren't sampled; a negative barrier means that the Fermi level lies in the band, and its size is rough", "in choosing the cells, any more or less O than a stoichiometric face has was priced at whichever end of the semiconductor's range of chemical potentials favours it least"], "caution": "Some of these results are doubtful; see the notes after them.", "electron_barrier_eV": 1.05, "hole_barrier_eV": 3.14, "hse06_band_gap_eV": 4.19, "interface_energy_J_per_m2": 1.37, "interface_energy_with_no_reservoir_J_per_m2": 1.51, "values_are": "means over the cells", "cells_without_a_result": 0, "barrier_standard_error_eV": 0.21, "barrier_standard_error_is": "from the difference between a cell's two interfaces", "chemical_potentials_against_the_elements_eV": {"Ga": -2.61, "O": -1.74, "Au": -0.47, "In": -0.23}, "cells": [{"contact_face": "(110)", "contact_strains_percent": [-1.9, -6.8], "area_angstrom2": 55.9, "formula": "Au12Ga48In22O72", "electron_barrier_eV": 1.29, "hole_barrier_eV": 2.9, "interface_energy_J_per_m2": 1.25, "k_mesh": [4, 4, 1], "largest_force_eV_per_angstrom": 0.102, "relaxation_settled": true, "thickest_mixed_layer_angstrom": 0.0, "contact_atoms": 34, "contact_atoms_over_3.6_angstrom_from_the_semiconductors": 24, "structure_from_the_learned_potential": {"lattice_angstrom": [[4.557, 6.128, 0.0], [-4.557, 6.128, 0.0], [-1.446, -0.177, 37.099]], "species": ["In", "In", "In", "Au", "Au", "In", "Au", "In", "In", "Au", "In", "O", "O", "O", "Ga", "Ga", "Ga", "O", "O", "O", "Ga", "Ga", "Ga", "O", "O", "O", "O", "O", "O", "Ga", "Ga", "Ga", "O", "O", "O", "Ga", "Ga", "Ga", "O", "O", "O", "O", "O", "O", "Ga", "Ga", "Ga", "O", "O", "O", "Ga", "Ga", "Ga", "O", "O", "O", "O", "O", "O", "Ga", "Ga", "Ga", "O", "O", "O", "Ga", "Ga", "Ga", "O", "O", "O", "O", "O", "O", "Ga", "Ga", "Ga", "O", "O", "O", "Ga", "Ga", "Ga", "O", "O", "O", "O", "O", "O", "Ga", "Ga", "Ga", "O", "O", "O", "Ga", "Ga", "Ga", "O", "O", "O", "O", "O", "O", "Ga", "Ga", "Ga", "O", "O", "O", "Ga", "Ga", "Ga", "O", "O", "O", "O", "O", "O", "Ga", "Ga", "Ga", "O", "O", "O", "Ga", "Ga", "Ga", "O", "O", "O", "In", "Au", "In", "In", "Au", "In", "Au", "Au", "In", "In", "In", "In", "In", "In", "In", "Au", "Au", "In", "In", "In", "In", "Au", "Au"], "cartesian_positions_angstrom": [[1.064, 4.876, -15.078], [-3.39, 4.816, -14.896], [1.124, 1.872, -15.0], [-1.16, 6.479, -14.849], [3.401, 6.337, -14.699], [1.094, 8.004, -14.539], [1.281, 3.434, -12.764], [-0.901, 1.806, -12.389], [3.557, 4.779, -12.355], [1.619, 9.791, -12.336], [-1.512, 6.055, -12.228], [3.136, 6.362, -10.852], [-0.106, 6.236, -10.685], [-2.953, 6.437, -10.686], [1.509, 3.348, -10.268], [0.05, 9.464, -10.157], [-1.658, 3.41, -10.068], [-0.09, 2.402, -9.947], [-1.501, 8.544, -9.834], [1.483, 8.395, -9.658], [1.495, 6.507, -9.621], [0.049, 0.472, -9.508], [-1.517, 6.664, -9.378], [1.537, 4.695, -8.937], [0.037, 10.838, -8.868], [-1.561, 4.706, -8.774], [3.065, 6.723, -8.155], [-3.054, 6.783, -8.08], [-0.013, 6.722, -8.073], [3.048, 4.852, -7.451], [-0.015, 4.857, -7.397], [-3.044, 4.856, -7.379], [-0.014, 2.946, -7.147], [-1.504, 9.078, -7.114], [1.526, 9.074, -7.052], [3.037, 8.05, -6.819], [0.009, 8.077, -6.784], [-3.04, 8.123, -6.779], [-1.524, 5.236, -6.247], [-0.009, 11.344, -6.268], [1.526, 5.184, -6.288], [3.042, 7.601, -5.04], [-0.001, 7.598, -5.022], [-3.04, 7.621, -5.028], [-1.519, 4.751, -4.484], [0.0, 10.878, -4.484], [1.519, 4.751, -4.484], [-1.519, 9.885, -4.196], [0.0, 3.757, -4.196], [1.519, 9.885, -4.196], [-1.519, 7.976, -3.866], [0.0, 1.848, -3.866], [1.519, 7.976, -3.866], [-1.519, 6.085, -3.178], [0.0, 12.213, -3.178], [1.519, 6.085, -3.178], [3.038, 8.141, -2.462], [0.0, 8.141, -2.462], [-3.038, 8.141, -2.462], [3.038, 6.251, -1.775], [0.0, 6.251, -1.775], [-3.038, 6.251, -1.775], [3.038, 4.341, -1.445], [0.0, 4.341, -1.445], [-3.038, 4.341, -1.445], [-1.519, 3.348, -1.156], [0.0, 9.476, -1.156], [1.519, 3.348, -1.156], [-1.519, 6.604, -0.616], [0.0, 0.476, -0.616], [1.519, 6.604, -0.616], [-1.519, 2.88, 0.616], [0.0, 9.008, 0.616], [1.519, 2.88, 0.616], [-1.519, 6.136, 1.156], [0.0, 0.008, 1.156], [1.519, 6.136, 1.156], [3.038, 5.143, 1.445], [0.0, 5.143, 1.445], [-3.038, 5.143, 1.445], [-1.519, 9.361, 1.775], [0.0, 3.233, 1.775], [1.519, 9.361, 1.775], [-1.519, 7.471, 2.462], [0.0, 1.343, 2.462], [1.519, 7.471, 2.462], [-1.519, 3.399, 3.178], [0.0, 9.527, 3.178], [1.519, 3.399, 3.178], [3.038, 7.636, 3.866], [0.0, 7.636, 3.866], [-3.038, 7.636, 3.866], [3.038, 5.727, 4.196], [0.0, 5.727, 4.196], [-3.038, 5.727, 4.196], [-1.519, 4.734, 4.484], [0.0, 10.861, 4.484], [1.519, 4.734, 4.484], [-1.518, 8.015, 5.022], [-0.004, 1.885, 5.04], [1.521, 7.992, 5.028], [-1.51, 4.27, 6.268], [0.005, 10.378, 6.248], [1.511, 4.302, 6.288], [1.522, 7.489, 6.778], [-1.528, 7.535, 6.784], [0.002, 1.436, 6.819], [-3.044, 6.537, 7.048], [-0.014, 6.535, 7.114], [3.053, 6.539, 7.146], [-3.033, 4.629, 7.38], [3.052, 4.628, 7.398], [-0.011, 4.634, 7.452], [-1.507, 8.891, 8.071], [1.535, 8.829, 8.08], [-0.027, 2.763, 8.154], [0.039, 10.906, 8.775], [-1.558, 4.775, 8.869], [1.499, 4.79, 8.939], [-0.005, 8.946, 9.376], [-1.571, 2.886, 9.508], [1.541, 2.976, 9.618], [-3.002, 7.216, 9.649], [-0.019, 7.067, 9.835], [3.128, 7.082, 9.948], [-4.417, 6.077, 10.065], [-1.571, 6.148, 10.159], [1.53, 6.138, 10.266], [1.432, 9.173, 10.683], [-1.416, 9.374, 10.684], [-0.098, 3.12, 10.852], [-0.01, 9.564, 12.221], [-3.13, 5.823, 12.331], [-0.514, 4.71, 12.352], [-0.613, 1.555, 12.386], [1.758, 6.064, 12.761], [-2.609, 7.621, 14.526], [-0.352, 3.16, 14.7], [-0.356, 9.149, 14.842], [1.919, 7.628, 14.997], [-2.684, 4.68, 14.891], [1.979, 4.624, 15.077], [-0.325, 10.735, 17.362], [-0.346, 4.651, 17.214], [-0.324, 1.655, 17.162], [-0.348, 7.766, 17.353], [-2.626, 6.235, 17.259], [1.963, 6.204, 17.52], [-2.613, 7.685, 19.736], [1.922, 7.668, 19.935], [1.942, 4.672, 19.883], [-2.637, 4.714, 19.734], [-0.332, 9.213, 19.837], [-0.361, 3.12, 19.581]]}, "structure_relaxed_in_r2scan": {"lattice_angstrom": [[4.557, 6.128, 0.0], [-4.557, 6.128, 0.0], [-1.36, -0.277, 37.117]], "species": ["In", "In", "In", "Au", "Au", "In", "Au", "In", "In", "Au", "In", "O", "O", "O", "Ga", "Ga", "Ga", "O", "O", "O", "Ga", "Ga", "Ga", "O", "O", "O", "O", "O", "O", "Ga", "Ga", "Ga", "O", "O", "O", "Ga", "Ga", "Ga", "O", "O", "O", "O", "O", "O", "Ga", "Ga", "Ga", "O", "O", "O", "Ga", "Ga", "Ga", "O", "O", "O", "O", "O", "O", "Ga", "Ga", "Ga", "O", "O", "O", "Ga", "Ga", "Ga", "O", "O", "O", "O", "O", "O", "Ga", "Ga", "Ga", "O", "O", "O", "Ga", "Ga", "Ga", "O", "O", "O", "O", "O", "O", "Ga", "Ga", "Ga", "O", "O", "O", "Ga", "Ga", "Ga", "O", "O", "O", "O", "O", "O", "Ga", "Ga", "Ga", "O", "O", "O", "Ga", "Ga", "Ga", "O", "O", "O", "O", "O", "O", "Ga", "Ga", "Ga", "O", "O", "O", "Ga", "Ga", "Ga", "O", "O", "O", "In", "Au", "In", "In", "Au", "In", "Au", "Au", "In", "In", "In", "In", "In", "In", "In", "Au", "Au", "In", "In", "In", "In", "Au", "Au"], "cartesian_positions_angstrom": [[0.993, 4.858, -15.03], [-3.419, 4.795, -14.909], [1.111, 1.875, -14.967], [-1.212, 6.45, -14.898], [3.348, 6.327, -14.706], [1.02, 8.007, -14.541], [1.264, 3.422, -12.72], [-0.98, 1.838, -12.482], [3.526, 4.792, -12.354], [1.52, 9.761, -12.326], [-1.496, 6.008, -12.246], [3.135, 6.39, -10.841], [-0.098, 6.248, -10.683], [-2.929, 6.42, -10.679], [1.524, 3.349, -10.248], [0.061, 9.48, -10.157], [-1.628, 3.386, -10.08], [-0.051, 2.41, -9.868], [-1.486, 8.557, -9.799], [1.493, 8.401, -9.655], [1.509, 6.515, -9.637], [0.063, 0.48, -9.524], [-1.503, 6.664, -9.383], [1.543, 4.708, -8.908], [0.04, 10.849, -8.844], [-1.547, 4.695, -8.771], [3.074, 6.734, -8.14], [-3.039, 6.786, -8.07], [-0.016, 6.73, -8.061], [3.053, 4.873, -7.454], [-0.008, 4.867, -7.406], [-3.039, 4.868, -7.39], [-0.006, 2.961, -7.102], [-1.503, 9.099, -7.085], [1.528, 9.087, -7.037], [3.041, 8.062, -6.822], [0.01, 8.091, -6.79], [-3.033, 8.13, -6.781], [-1.521, 5.233, -6.24], [-0.003, 11.348, -6.256], [1.529, 5.193, -6.275], [3.042, 7.618, -5.032], [-0.0, 7.618, -5.016], [-3.038, 7.634, -5.019], [-1.519, 4.751, -4.484], [0.0, 10.878, -4.484], [1.519, 4.751, -4.484], [-1.519, 9.885, -4.196], [0.0, 3.757, -4.196], [1.519, 9.885, -4.196], [-1.519, 7.976, -3.866], [0.0, 1.848, -3.866], [1.519, 7.976, -3.866], [-1.519, 6.085, -3.178], [0.0, 12.213, -3.178], [1.519, 6.085, -3.178], [3.038, 8.141, -2.462], [0.0, 8.141, -2.462], [-3.038, 8.141, -2.462], [3.038, 6.251, -1.775], [0.0, 6.251, -1.775], [-3.038, 6.251, -1.775], [3.038, 4.341, -1.445], [0.0, 4.341, -1.445], [-3.038, 4.341, -1.445], [-1.519, 3.348, -1.156], [0.0, 9.476, -1.156], [1.519, 3.348, -1.156], [-1.519, 6.604, -0.616], [0.0, 0.476, -0.616], [1.519, 6.604, -0.616], [-1.519, 2.88, 0.616], [0.0, 9.008, 0.616], [1.519, 2.88, 0.616], [-1.519, 6.136, 1.156], [0.0, 0.008, 1.156], [1.519, 6.136, 1.156], [3.038, 5.143, 1.445], [0.0, 5.143, 1.445], [-3.038, 5.143, 1.445], [-1.519, 9.361, 1.775], [0.0, 3.233, 1.775], [1.519, 9.361, 1.775], [-1.519, 7.471, 2.462], [0.0, 1.343, 2.462], [1.519, 7.471, 2.462], [-1.519, 3.399, 3.178], [0.0, 9.527, 3.178], [1.519, 3.399, 3.178], [3.038, 7.636, 3.866], [0.0, 7.636, 3.866], [-3.038, 7.636, 3.866], [3.038, 5.727, 4.196], [0.0, 5.727, 4.196], [-3.038, 5.727, 4.196], [-1.519, 4.734, 4.484], [0.0, 10.861, 4.484], [1.519, 4.734, 4.484], [-1.519, 7.996, 5.016], [-0.004, 1.868, 5.032], [1.519, 7.98, 5.019], [-1.518, 4.267, 6.256], [0.001, 10.381, 6.24], [1.509, 4.294, 6.275], [1.513, 7.486, 6.782], [-1.53, 7.526, 6.791], [-0.004, 1.426, 6.823], [-3.048, 6.53, 7.038], [-0.017, 6.517, 7.085], [3.043, 6.527, 7.102], [-3.039, 4.621, 7.39], [3.045, 4.621, 7.406], [-0.016, 4.615, 7.453], [-1.506, 8.886, 8.061], [1.518, 8.832, 8.07], [-0.037, 2.754, 8.141], [0.026, 10.922, 8.771], [-1.562, 4.769, 8.844], [1.493, 4.782, 8.908], [-0.019, 8.954, 9.383], [-1.586, 2.883, 9.525], [1.525, 2.974, 9.638], [-3.016, 7.217, 9.656], [-0.037, 7.061, 9.797], [3.085, 7.081, 9.868], [-4.454, 6.104, 10.081], [-1.584, 6.139, 10.156], [1.511, 6.14, 10.246], [1.406, 9.199, 10.681], [-1.425, 9.369, 10.683], [-0.101, 3.103, 10.842], [-0.027, 9.62, 12.244], [-3.048, 5.869, 12.328], [-0.496, 4.706, 12.352], [-0.547, 1.534, 12.485], [1.763, 6.083, 12.72], [-2.551, 7.635, 14.537], [-0.328, 3.182, 14.707], [-0.324, 9.199, 14.898], [1.905, 7.639, 14.962], [-2.67, 4.72, 14.915], [2.024, 4.656, 15.036], [-0.328, 10.732, 17.375], [-0.287, 4.607, 17.261], [-0.28, 1.616, 17.129], [-0.325, 7.729, 17.344], [-2.583, 6.168, 17.335], [1.978, 6.206, 17.519], [-2.578, 7.646, 19.773], [1.932, 7.628, 19.988], [1.939, 4.638, 19.858], [-2.576, 4.643, 19.744], [-0.321, 9.206, 19.783], [-0.327, 3.039, 19.599]]}}, {"contact_face": "(111)", "contact_strains_percent": [5.4, -5.5], "area_angstrom2": 74.5, "formula": "Au14Ga64In32O97", "electron_barrier_eV": 0.67, "hole_barrier_eV": 3.51, "interface_energy_J_per_m2": 1.35, "rough_electron_barriers_at_the_semiconductors_upper_and_lower_faces_from_the_field_in_its_middle_eV": [0.04, 1.31], "k_mesh": [4, 4, 1], "largest_force_eV_per_angstrom": 0.106, "relaxation_settled": true, "thickest_mixed_layer_angstrom": 0.0, "contact_atoms": 46, "contact_atoms_over_3.6_angstrom_from_the_semiconductors": 34, "structure_from_the_learned_potential": {"lattice_angstrom": [[4.557, 6.128, 0.0], [-7.596, 6.128, 0.0], [4.226, -1.549, 38.099]], "species": ["Au", "Au", "Au", "Au", "In", "In", "In", "In", "Au", "Au", "In", "In", "In", "In", "O", "O", "O", "O", "Ga", "Ga", "Ga", "Ga", "O", "O", "O", "O", "Ga", "Ga", "Ga", "Ga", "O", "O", "O", "O", "O", "O", "O", "O", "Ga", "Ga", "Ga", "Ga", "O", "O", "O", "O", "Ga", "Ga", "Ga", "Ga", "O", "O", "O", "O", "O", "O", "O", "O", "Ga", "Ga", "Ga", "Ga", "O", "O", "O", "O", "Ga", "Ga", "Ga", "Ga", "O", "O", "O", "O", "O", "O", "O", "O", "Ga", "Ga", "Ga", "Ga", "O", "O", "O", "O", "Ga", "Ga", "Ga", "Ga", "O", "O", "O", "O", "O", "O", "O", "O", "Ga", "Ga", "Ga", "Ga", "O", "O", "O", "O", "Ga", "Ga", "Ga", "Ga", "O", "O", "O", "O", "O", "O", "O", "O", "Ga", "Ga", "Ga", "Ga", "O", "O", "O", "O", "Ga", "Ga", "Ga", "Ga", "O", "O", "O", "O", "O", "O", "O", "O", "Ga", "Ga", "Ga", "Ga", "O", "O", "O", "O", "Ga", "Ga", "Ga", "Ga", "O", "O", "O", "O", "O", "O", "O", "O", "Ga", "Ga", "Ga", "Ga", "O", "O", "O", "O", "Ga", "Ga", "Ga", "Ga", "O", "O", "O", "O", "O", "In", "In", "In", "In", "In", "In", "In", "In", "Au", "Au", "Au", "Au", "In", "In", "In", "In", "In", "In", "In", "In", "Au", "Au", "Au", "Au", "In", "In", "In", "In", "In", "In", "In", "In"], "cartesian_positions_angstrom": [[-1.426, 2.109, -15.462], [-5.503, 4.892, -15.266], [2.803, 3.497, -15.173], [-1.105, 6.609, -15.249], [1.638, 6.062, -14.522], [-2.358, 8.852, -13.929], [-2.796, 4.523, -14.884], [0.844, 2.189, -13.675], [0.075, 9.916, -12.725], [-1.421, 3.466, -12.752], [-1.936, 11.766, -12.6], [-1.639, 6.161, -12.341], [2.883, 4.579, -12.209], [1.474, 7.506, -12.052], [2.897, 6.372, -10.723], [-2.929, 6.274, -10.684], [-6.101, 6.214, -10.641], [-0.034, 6.423, -10.797], [-0.024, 9.582, -10.258], [-1.454, 3.427, -10.225], [-3.092, 9.498, -10.166], [1.564, 3.348, -10.214], [-3.035, 2.387, -9.939], [-4.548, 8.421, -9.807], [0.033, 2.373, -9.874], [-1.538, 8.568, -9.914], [-4.528, 6.542, -9.587], [-0.02, 0.477, -9.518], [1.508, 6.562, -9.366], [-1.519, 6.665, -9.426], [-4.526, 4.702, -8.865], [-3.107, 10.836, -8.852], [1.49, 4.676, -8.831], [-1.468, 4.703, -8.858], [3.028, 6.755, -8.099], [-6.092, 6.723, -8.105], [-3.011, 6.747, -8.091], [-0.002, 6.78, -8.115], [-6.083, 4.873, -7.423], [-3.031, 4.856, -7.429], [3.036, 4.83, -7.401], [-0.002, 4.805, -7.414], [-3.031, 2.941, -7.151], [-1.53, 9.083, -7.142], [-4.566, 9.061, -7.09], [0.006, 2.915, -7.103], [-6.074, 8.046, -6.798], [-1.52, 1.957, -6.782], [-3.042, 8.086, -6.788], [-0.004, 8.123, -6.786], [-3.044, 11.335, -6.266], [-4.552, 5.193, -6.276], [1.51, 5.216, -6.272], [-1.512, 5.195, -6.276], [-0.001, 7.618, -5.037], [-1.525, 1.477, -5.026], [-3.034, 7.605, -5.028], [-6.076, 7.596, -5.025], [-3.038, 10.878, -4.484], [-4.557, 4.751, -4.484], [1.519, 4.751, -4.484], [-1.519, 4.751, -4.484], [0.0, 3.757, -4.196], [-4.557, 9.885, -4.196], [-3.038, 3.757, -4.196], [-1.519, 9.885, -4.196], [0.0, 1.848, -3.866], [-4.557, 7.976, -3.866], [1.519, 7.976, -3.866], [-1.519, 7.976, -3.866], [-3.038, 12.213, -3.178], [-4.557, 6.085, -3.178], [1.519, 6.085, -3.178], [-1.519, 6.085, -3.178], [0.0, 8.141, -2.462], [-1.519, 2.013, -2.462], [-3.038, 8.141, -2.462], [-6.076, 8.141, -2.462], [0.0, 6.251, -1.775], [3.038, 6.251, -1.775], [-3.038, 6.251, -1.775], [-6.076, 6.251, -1.775], [0.0, 4.341, -1.445], [3.038, 4.341, -1.445], [-3.038, 4.341, -1.445], [-1.519, 10.469, -1.445], [0.0, 9.476, -1.156], [-1.519, 3.348, -1.156], [-3.038, 9.476, -1.156], [1.519, 3.348, -1.156], [0.0, 0.476, -0.616], [-4.557, 6.604, -0.616], [1.519, 6.604, -0.616], [-1.519, 6.604, -0.616], [0.0, 9.008, 0.616], [-1.519, 2.88, 0.616], [-3.038, 9.008, 0.616], [1.519, 2.88, 0.616], [0.0, 0.008, 1.156], [-4.557, 6.136, 1.156], [1.519, 6.136, 1.156], [-1.519, 6.136, 1.156], [0.0, 5.143, 1.445], [3.038, 5.143, 1.445], [-3.038, 5.143, 1.445], [-6.076, 5.143, 1.445], [0.0, 3.233, 1.775], [-4.557, 9.361, 1.775], [-3.038, 3.233, 1.775], [-1.519, 9.361, 1.775], [0.0, 1.343, 2.462], [-4.557, 7.471, 2.462], [1.519, 7.471, 2.462], [-1.519, 7.471, 2.462], [0.0, 9.527, 3.178], [-1.519, 3.399, 3.178], [-3.038, 9.527, 3.178], [1.519, 3.399, 3.178], [0.0, 7.636, 3.866], [-1.519, 1.509, 3.866], [-3.038, 7.636, 3.866], [-6.076, 7.636, 3.866], [0.0, 5.727, 4.196], [3.038, 5.727, 4.196], [-3.038, 5.727, 4.196], [-6.076, 5.727, 4.196], [-4.557, 4.734, 4.484], [-1.519, 4.734, 4.484], [-3.038, 10.861, 4.484], [1.519, 4.734, 4.484], [0.002, 1.868, 5.029], [-4.558, 8.005, 5.06], [1.521, 8.011, 5.053], [-1.521, 8.022, 5.024], [-4.533, 4.32, 6.281], [-1.531, 4.296, 6.273], [-3.052, 10.441, 6.303], [1.522, 4.255, 6.286], [-0.027, 1.356, 6.757], [-1.497, 7.504, 6.754], [-4.553, 7.527, 6.81], [1.517, 7.561, 6.82], [0.016, 6.542, 7.12], [3.014, 6.548, 7.164], [-3.026, 6.579, 7.175], [-6.083, 6.571, 7.2], [-1.49, 10.781, 7.392], [-0.019, 4.644, 7.404], [-3.017, 4.653, 7.449], [3.014, 4.66, 7.456], [-1.466, 8.884, 8.022], [-0.079, 2.705, 8.049], [-3.028, 2.752, 8.158], [-4.578, 8.82, 8.245], [-1.513, 4.811, 8.849], [-4.53, 4.819, 8.861], [1.538, 4.724, 8.86], [-3.102, 10.892, 8.91], [1.338, 2.767, 9.304], [-2.857, 9.001, 9.323], [0.082, 9.036, 9.551], [-1.54, 2.914, 9.599], [0.018, 7.129, 9.871], [-3.088, 7.242, 9.949], [-6.1, 7.104, 10.015], [2.988, 7.088, 10.004], [-4.549, 6.137, 10.173], [-1.526, 6.165, 10.197], [1.469, 6.01, 10.27], [-3.09, 12.213, 10.285], [-1.486, 9.357, 10.584], [0.064, 3.119, 10.647], [-3.01, 3.22, 10.813], [-3.169, 11.406, 11.927], [-4.5, 5.592, 11.957], [0.758, 4.296, 12.275], [-2.32, 5.255, 12.485], [1.519, 7.949, 12.482], [-1.459, 10.205, 12.469], [3.344, 5.265, 13.853], [-4.86, 6.744, 14.005], [-0.762, 8.075, 14.374], [-1.072, 3.566, 14.49], [1.749, 3.11, 14.693], [-2.403, 6.083, 15.209], [2.062, 7.458, 15.215], [-1.783, 10.762, 15.161], [-3.777, 3.889, 16.21], [-3.414, 8.671, 16.103], [0.19, 1.01, 16.032], [0.404, 5.488, 16.179], [1.595, 3.145, 17.847], [1.934, 7.689, 18.047], [-2.223, 6.214, 18.028], [-1.808, 10.788, 17.995], [-3.359, 8.708, 18.956], [0.038, 1.017, 18.849], [0.388, 5.578, 19.048], [-3.734, 4.074, 19.032], [-1.119, 3.445, 19.988], [-0.679, 8.097, 20.025], [-4.904, 6.584, 19.855], [3.019, 5.006, 19.916], [-3.203, 8.754, 21.772], [0.007, 0.93, 21.685], [0.282, 5.603, 21.922], [-3.674, 4.23, 21.884]]}, "structure_relaxed_in_r2scan": {"lattice_angstrom": [[4.557, 6.128, 0.0], [-7.596, 6.128, 0.0], [4.183, -1.495, 38.302]], "species": ["Au", "Au", "Au", "Au", "In", "In", "In", "In", "Au", "Au", "In", "In", "In", "In", "O", "O", "O", "O", "Ga", "Ga", "Ga", "Ga", "O", "O", "O", "O", "Ga", "Ga", "Ga", "Ga", "O", "O", "O", "O", "O", "O", "O", "O", "Ga", "Ga", "Ga", "Ga", "O", "O", "O", "O", "Ga", "Ga", "Ga", "Ga", "O", "O", "O", "O", "O", "O", "O", "O", "Ga", "Ga", "Ga", "Ga", "O", "O", "O", "O", "Ga", "Ga", "Ga", "Ga", "O", "O", "O", "O", "O", "O", "O", "O", "Ga", "Ga", "Ga", "Ga", "O", "O", "O", "O", "Ga", "Ga", "Ga", "Ga", "O", "O", "O", "O", "O", "O", "O", "O", "Ga", "Ga", "Ga", "Ga", "O", "O", "O", "O", "Ga", "Ga", "Ga", "Ga", "O", "O", "O", "O", "O", "O", "O", "O", "Ga", "Ga", "Ga", "Ga", "O", "O", "O", "O", "Ga", "Ga", "Ga", "Ga", "O", "O", "O", "O", "O", "O", "O", "O", "Ga", "Ga", "Ga", "Ga", "O", "O", "O", "O", "Ga", "Ga", "Ga", "Ga", "O", "O", "O", "O", "O", "O", "O", "O", "Ga", "Ga", "Ga", "Ga", "O", "O", "O", "O", "Ga", "Ga", "Ga", "Ga", "O", "O", "O", "O", "O", "In", "In", "In", "In", "In", "In", "In", "In", "Au", "Au", "Au", "Au", "In", "In", "In", "In", "In", "In", "In", "In", "Au", "Au", "Au", "Au", "In", "In", "In", "In", "In", "In", "In", "In"], "cartesian_positions_angstrom": [[-1.382, 2.064, -15.578], [-5.398, 4.864, -15.352], [2.819, 3.493, -15.282], [-1.141, 6.621, -15.334], [1.677, 6.047, -14.559], [-2.339, 8.898, -14.027], [-2.718, 4.46, -14.849], [0.85, 2.129, -13.843], [0.074, 9.932, -12.716], [-1.335, 3.445, -12.716], [-1.896, 11.814, -12.611], [-1.649, 6.156, -12.356], [2.891, 4.547, -12.218], [1.474, 7.501, -12.078], [2.914, 6.376, -10.699], [-2.926, 6.288, -10.676], [-6.109, 6.237, -10.623], [-0.036, 6.418, -10.761], [-0.033, 9.595, -10.26], [-1.467, 3.422, -10.199], [-3.101, 9.516, -10.192], [1.557, 3.356, -10.236], [-3.044, 2.39, -9.917], [-4.549, 8.434, -9.777], [0.031, 2.39, -9.824], [-1.549, 8.586, -9.863], [-4.529, 6.554, -9.599], [-0.028, 0.488, -9.524], [1.502, 6.567, -9.375], [-1.518, 6.682, -9.426], [-4.53, 4.713, -8.836], [-3.098, 10.839, -8.827], [1.491, 4.68, -8.803], [-1.482, 4.706, -8.823], [3.018, 6.762, -8.078], [-6.102, 6.736, -8.082], [-3.004, 6.758, -8.072], [-0.005, 6.783, -8.088], [-6.084, 4.887, -7.438], [-3.034, 4.873, -7.434], [3.033, 4.845, -7.414], [-0.004, 4.822, -7.419], [-3.032, 2.958, -7.105], [-1.528, 9.103, -7.09], [-4.568, 9.079, -7.048], [0.002, 2.936, -7.05], [-6.076, 8.06, -6.801], [-1.522, 1.964, -6.782], [-3.043, 8.101, -6.793], [-0.005, 8.131, -6.788], [-3.047, 11.341, -6.251], [-4.554, 5.205, -6.258], [1.51, 5.222, -6.252], [-1.514, 5.206, -6.255], [-0.0, 7.634, -5.021], [-1.525, 1.492, -5.01], [-3.034, 7.624, -5.015], [-6.076, 7.615, -5.01], [-3.038, 10.878, -4.484], [-4.557, 4.751, -4.484], [1.519, 4.751, -4.484], [-1.519, 4.751, -4.484], [0.0, 3.757, -4.196], [-4.557, 9.885, -4.196], [-3.038, 3.757, -4.196], [-1.519, 9.885, -4.196], [0.0, 1.848, -3.866], [-4.557, 7.976, -3.866], [1.519, 7.976, -3.866], [-1.519, 7.976, -3.866], [-3.038, 12.213, -3.178], [-4.557, 6.085, -3.178], [1.519, 6.085, -3.178], [-1.519, 6.085, -3.178], [0.0, 8.141, -2.462], [-1.519, 2.013, -2.462], [-3.038, 8.141, -2.462], [-6.076, 8.141, -2.462], [0.0, 6.251, -1.775], [3.038, 6.251, -1.775], [-3.038, 6.251, -1.775], [-6.076, 6.251, -1.775], [0.0, 4.341, -1.445], [3.038, 4.341, -1.445], [-3.038, 4.341, -1.445], [-1.519, 10.469, -1.445], [0.0, 9.476, -1.156], [-1.519, 3.348, -1.156], [-3.038, 9.476, -1.156], [1.519, 3.348, -1.156], [0.0, 0.476, -0.616], [-4.557, 6.604, -0.616], [1.519, 6.604, -0.616], [-1.519, 6.604, -0.616], [0.0, 9.008, 0.616], [-1.519, 2.88, 0.616], [-3.038, 9.008, 0.616], [1.519, 2.88, 0.616], [0.0, 0.008, 1.156], [-4.557, 6.136, 1.156], [1.519, 6.136, 1.156], [-1.519, 6.136, 1.156], [0.0, 5.143, 1.445], [3.038, 5.143, 1.445], [-3.038, 5.143, 1.445], [-6.076, 5.143, 1.445], [0.0, 3.233, 1.775], [-4.557, 9.361, 1.775], [-3.038, 3.233, 1.775], [-1.519, 9.361, 1.775], [0.0, 1.343, 2.462], [-4.557, 7.471, 2.462], [1.519, 7.471, 2.462], [-1.519, 7.471, 2.462], [0.0, 9.527, 3.178], [-1.519, 3.399, 3.178], [-3.038, 9.527, 3.178], [1.519, 3.399, 3.178], [0.0, 7.636, 3.866], [-1.519, 1.509, 3.866], [-3.038, 7.636, 3.866], [-6.076, 7.636, 3.866], [0.0, 5.727, 4.196], [3.038, 5.727, 4.196], [-3.038, 5.727, 4.196], [-6.076, 5.727, 4.196], [-4.557, 4.734, 4.484], [-1.519, 4.734, 4.484], [-3.038, 10.861, 4.484], [1.519, 4.734, 4.484], [-0.001, 1.852, 5.01], [-4.559, 7.987, 5.043], [1.52, 7.988, 5.036], [-1.521, 7.999, 5.009], [-4.537, 4.296, 6.259], [-1.533, 4.282, 6.255], [-3.053, 10.427, 6.281], [1.517, 4.247, 6.261], [-0.031, 1.336, 6.749], [-1.506, 7.486, 6.755], [-4.557, 7.513, 6.81], [1.512, 7.538, 6.82], [0.009, 6.519, 7.069], [3.011, 6.518, 7.106], [-3.036, 6.547, 7.118], [-6.084, 6.54, 7.133], [-1.49, 10.757, 7.4], [-0.026, 4.626, 7.418], [-3.022, 4.625, 7.456], [3.01, 4.634, 7.458], [-1.484, 8.862, 7.999], [-0.077, 2.687, 8.014], [-3.036, 2.729, 8.133], [-4.585, 8.816, 8.203], [-1.523, 4.795, 8.826], [-4.538, 4.797, 8.823], [1.518, 4.707, 8.82], [-3.094, 10.877, 8.873], [1.327, 2.756, 9.288], [-2.852, 8.987, 9.325], [0.081, 9.004, 9.567], [-1.557, 2.877, 9.601], [0.006, 7.088, 9.816], [-3.101, 7.222, 9.888], [-6.103, 7.085, 9.938], [2.979, 7.05, 9.935], [-4.555, 6.118, 10.158], [-1.537, 6.14, 10.229], [1.461, 5.973, 10.298], [-3.094, 12.208, 10.271], [-1.49, 9.34, 10.57], [0.044, 3.092, 10.61], [-3.018, 3.174, 10.78], [-3.132, 11.405, 11.9], [-4.514, 5.556, 11.909], [0.811, 4.204, 12.292], [-2.305, 5.406, 12.578], [1.498, 7.94, 12.518], [-1.45, 10.209, 12.473], [3.364, 5.336, 13.879], [-4.852, 6.847, 13.985], [-0.766, 8.178, 14.426], [-1.085, 3.619, 14.473], [1.748, 3.166, 14.751], [-2.433, 6.205, 15.275], [2.071, 7.537, 15.292], [-1.796, 10.861, 15.207], [-3.767, 3.962, 16.239], [-3.459, 8.767, 16.195], [0.199, 1.051, 16.134], [0.412, 5.504, 16.213], [1.596, 3.144, 17.996], [2.012, 7.681, 18.107], [-2.193, 6.253, 18.051], [-1.767, 10.766, 18.088], [-3.342, 8.724, 19.08], [0.098, 0.992, 19.016], [0.399, 5.582, 19.08], [-3.669, 4.053, 19.046], [-1.101, 3.458, 20.113], [-0.648, 8.086, 20.108], [-4.816, 6.537, 19.962], [3.006, 5.026, 20.057], [-3.197, 8.806, 21.897], [0.062, 0.936, 21.83], [0.29, 5.633, 22.042], [-3.636, 4.212, 21.977]]}}, {"contact_face": "(111)", "contact_strains_percent": [5.4, -5.5], "area_angstrom2": 74.5, "formula": "Au15Ga64In33O96", "electron_barrier_eV": 1.17, "hole_barrier_eV": 3.01, "interface_energy_J_per_m2": 1.51, "k_mesh": [4, 4, 1], "largest_force_eV_per_angstrom": 0.094, "relaxation_settled": true, "thickest_mixed_layer_angstrom": 0.0, "contact_atoms": 48, "contact_atoms_over_3.6_angstrom_from_the_semiconductors": 36, "structure_from_the_learned_potential": {"lattice_angstrom": [[4.557, 6.128, 0.0], [-7.596, 6.128, 0.0], [-2.812, -1.628, 38.23]], "species": ["Au", "Au", "Au", "Au", "In", "In", "In", "In", "Au", "In", "In", "In", "In", "O", "O", "O", "O", "Ga", "Ga", "Ga", "O", "Ga", "O", "O", "O", "Ga", "Ga", "Ga", "Ga", "O", "O", "O", "O", "O", "O", "O", "O", "Ga", "Ga", "Ga", "Ga", "O", "O", "O", "O", "Ga", "Ga", "Ga", "Ga", "O", "O", "O", "O", "O", "O", "O", "O", "Ga", "Ga", "Ga", "Ga", "O", "O", "O", "O", "Ga", "Ga", "Ga", "Ga", "O", "O", "O", "O", "O", "O", "O", "O", "Ga", "Ga", "Ga", "Ga", "O", "O", "O", "O", "Ga", "Ga", "Ga", "Ga", "O", "O", "O", "O", "O", "O", "O", "O", "Ga", "Ga", "Ga", "Ga", "O", "O", "O", "O", "Ga", "Ga", "Ga", "Ga", "O", "O", "O", "O", "O", "O", "O", "O", "Ga", "Ga", "Ga", "Ga", "O", "O", "O", "O", "Ga", "Ga", "Ga", "Ga", "O", "O", "O", "O", "O", "O", "O", "O", "Ga", "Ga", "Ga", "Ga", "O", "O", "O", "O", "Ga", "Ga", "Ga", "Ga", "O", "O", "O", "O", "O", "O", "O", "O", "Ga", "Ga", "Ga", "Ga", "O", "O", "O", "O", "Ga", "Ga", "Ga", "Ga", "O", "O", "O", "O", "In", "In", "Au", "In", "In", "In", "Au", "In", "In", "In", "In", "Au", "Au", "Au", "Au", "In", "In", "In", "In", "In", "In", "In", "In", "Au", "Au", "Au", "Au", "In", "In", "In", "In", "In", "In", "In", "In"], "cartesian_positions_angstrom": [[-4.127, 3.359, -15.329], [0.036, 4.862, -15.06], [-3.958, 7.978, -14.935], [-0.364, 0.184, -14.829], [-2.635, 5.605, -14.346], [-2.182, 9.894, -14.306], [1.014, 2.367, -13.85], [1.695, 7.252, -13.897], [-1.443, 3.546, -12.791], [-4.193, 3.824, -12.535], [0.78, 5.123, -12.219], [-4.488, 7.201, -12.152], [-3.168, 11.539, -12.082], [-6.07, 6.312, -10.807], [-3.198, 6.257, -10.725], [0.025, 6.362, -10.698], [3.128, 6.354, -10.68], [-1.522, 3.32, -10.273], [-3.032, 9.591, -10.219], [1.514, 3.471, -10.25], [-4.569, 8.49, -10.178], [-0.024, 9.398, -10.052], [-1.601, 8.462, -9.902], [0.045, 2.425, -9.854], [1.546, 8.489, -9.747], [-1.576, 6.534, -9.661], [1.54, 6.599, -9.503], [-4.58, 6.516, -9.404], [0.001, 0.559, -9.425], [-1.547, 4.691, -8.942], [1.566, 4.71, -8.834], [-3.015, 10.839, -8.809], [-4.61, 4.644, -8.79], [-3.069, 6.721, -8.121], [-0.001, 6.734, -8.115], [-6.067, 6.777, -8.129], [3.06, 6.769, -8.076], [-0.0, 4.871, -7.451], [-3.037, 4.834, -7.414], [3.046, 4.86, -7.416], [-1.532, 10.935, -7.385], [-4.541, 9.052, -7.201], [-1.518, 9.031, -7.104], [-0.002, 2.964, -7.122], [-3.054, 2.945, -7.068], [-3.04, 8.052, -6.806], [0.001, 8.038, -6.789], [-6.073, 8.121, -6.796], [-1.52, 1.98, -6.779], [-3.035, 11.34, -6.26], [-4.568, 5.22, -6.264], [1.524, 5.193, -6.271], [-1.52, 5.202, -6.284], [-0.001, 7.59, -5.02], [-1.516, 1.48, -5.025], [-3.044, 7.608, -5.034], [-6.074, 7.624, -5.042], [-3.038, 10.878, -4.484], [-4.557, 4.751, -4.484], [1.519, 4.751, -4.484], [-1.519, 4.751, -4.484], [0.0, 3.757, -4.196], [-4.557, 9.885, -4.196], [-3.038, 3.757, -4.196], [-1.519, 9.885, -4.196], [0.0, 1.848, -3.866], [-4.557, 7.976, -3.866], [1.519, 7.976, -3.866], [-1.519, 7.976, -3.866], [-3.038, 12.213, -3.178], [-4.557, 6.085, -3.178], [1.519, 6.085, -3.178], [-1.519, 6.085, -3.178], [0.0, 8.141, -2.462], [-1.519, 2.013, -2.462], [-3.038, 8.141, -2.462], [-6.076, 8.141, -2.462], [0.0, 6.251, -1.775], [3.038, 6.251, -1.775], [-3.038, 6.251, -1.775], [-6.076, 6.251, -1.775], [0.0, 4.341, -1.445], [3.038, 4.341, -1.445], [-3.038, 4.341, -1.445], [-1.519, 10.469, -1.445], [0.0, 9.476, -1.156], [-1.519, 3.348, -1.156], [-3.038, 9.476, -1.156], [1.519, 3.348, -1.156], [0.0, 0.476, -0.616], [-4.557, 6.604, -0.616], [1.519, 6.604, -0.616], [-1.519, 6.604, -0.616], [0.0, 9.008, 0.616], [-1.519, 2.88, 0.616], [-3.038, 9.008, 0.616], [1.519, 2.88, 0.616], [0.0, 0.008, 1.156], [-4.557, 6.136, 1.156], [1.519, 6.136, 1.156], [-1.519, 6.136, 1.156], [0.0, 5.143, 1.445], [3.038, 5.143, 1.445], [-3.038, 5.143, 1.445], [-6.076, 5.143, 1.445], [0.0, 3.233, 1.775], [-4.557, 9.361, 1.775], [-3.038, 3.233, 1.775], [-1.519, 9.361, 1.775], [0.0, 1.343, 2.462], [-4.557, 7.471, 2.462], [1.519, 7.471, 2.462], [-1.519, 7.471, 2.462], [0.0, 9.527, 3.178], [-1.519, 3.399, 3.178], [-3.038, 9.527, 3.178], [1.519, 3.399, 3.178], [0.0, 7.636, 3.866], [-1.519, 1.509, 3.866], [-3.038, 7.636, 3.866], [-6.076, 7.636, 3.866], [0.0, 5.727, 4.196], [3.038, 5.727, 4.196], [-3.038, 5.727, 4.196], [-6.076, 5.727, 4.196], [-4.557, 4.734, 4.484], [-1.519, 4.734, 4.484], [-3.038, 10.861, 4.484], [1.519, 4.734, 4.484], [0.003, 1.884, 5.02], [-4.558, 8.0, 5.029], [1.511, 8.009, 5.038], [-1.512, 8.004, 5.038], [-4.563, 4.306, 6.288], [-1.526, 4.279, 6.264], [-3.022, 10.386, 6.271], [1.514, 4.27, 6.261], [-4.558, 7.523, 6.79], [-0.005, 1.391, 6.775], [-1.505, 7.545, 6.803], [1.523, 7.529, 6.804], [3.036, 6.51, 7.014], [-3.026, 6.56, 7.104], [-6.081, 6.546, 7.142], [0.004, 6.556, 7.196], [-0.0, 4.624, 7.397], [3.039, 4.611, 7.398], [-3.039, 4.665, 7.415], [-1.522, 10.776, 7.437], [0.012, 2.736, 8.065], [-4.561, 8.85, 8.095], [-3.079, 2.757, 8.114], [-1.481, 8.87, 8.138], [-1.52, 4.78, 8.804], [1.523, 4.762, 8.836], [-3.047, 10.9, 8.851], [-4.534, 4.851, 8.922], [1.489, 2.855, 9.484], [-1.532, 2.894, 9.456], [-3.04, 9.008, 9.517], [0.002, 9.097, 9.504], [3.022, 7.13, 9.569], [-2.992, 7.118, 9.85], [-6.13, 7.073, 9.956], [0.081, 7.042, 10.149], [1.68, 6.006, 10.186], [-1.506, 6.055, 10.177], [4.471, 6.118, 10.146], [-4.54, 6.187, 10.277], [-4.592, 9.236, 10.64], [-0.04, 3.204, 10.636], [-1.499, 9.344, 10.695], [-3.065, 3.101, 10.771], [0.663, 7.742, 12.305], [-2.327, 4.678, 12.245], [3.185, 5.86, 12.38], [-0.163, 2.391, 12.585], [-1.778, 10.262, 12.547], [-4.577, 9.067, 12.716], [-4.549, 6.231, 12.878], [1.152, 4.902, 14.131], [-2.063, 7.492, 14.073], [-6.869, 6.27, 14.569], [-2.772, 3.149, 14.678], [-1.168, 5.246, 15.605], [2.773, 6.714, 15.575], [-4.985, 8.117, 15.436], [-1.014, 9.86, 15.44], [-3.664, 10.332, 16.402], [-3.824, 5.76, 16.398], [0.212, 7.443, 16.504], [-0.026, 2.756, 16.464], [-1.224, 5.147, 18.426], [2.91, 6.704, 18.374], [-5.07, 8.211, 18.307], [-0.937, 9.832, 18.276], [-3.923, 5.752, 19.262], [0.295, 7.318, 19.305], [-0.07, 2.65, 19.377], [-3.568, 10.384, 19.262], [1.411, 4.786, 20.4], [-6.544, 6.323, 20.374], [-2.376, 7.911, 20.14], [-2.735, 3.27, 20.304], [-3.842, 5.676, 22.084], [0.287, 7.175, 22.112], [-0.201, 2.671, 22.25], [-3.629, 10.376, 22.104]]}, "structure_relaxed_in_r2scan": {"lattice_angstrom": [[4.557, 6.128, 0.0], [-7.596, 6.128, 0.0], [-2.815, -1.682, 38.326]], "species": ["Au", "Au", "Au", "Au", "In", "In", "In", "In", "Au", "In", "In", "In", "In", "O", "O", "O", "O", "Ga", "Ga", "Ga", "O", "Ga", "O", "O", "O", "Ga", "Ga", "Ga", "Ga", "O", "O", "O", "O", "O", "O", "O", "O", "Ga", "Ga", "Ga", "Ga", "O", "O", "O", "O", "Ga", "Ga", "Ga", "Ga", "O", "O", "O", "O", "O", "O", "O", "O", "Ga", "Ga", "Ga", "Ga", "O", "O", "O", "O", "Ga", "Ga", "Ga", "Ga", "O", "O", "O", "O", "O", "O", "O", "O", "Ga", "Ga", "Ga", "Ga", "O", "O", "O", "O", "Ga", "Ga", "Ga", "Ga", "O", "O", "O", "O", "O", "O", "O", "O", "Ga", "Ga", "Ga", "Ga", "O", "O", "O", "O", "Ga", "Ga", "Ga", "Ga", "O", "O", "O", "O", "O", "O", "O", "O", "Ga", "Ga", "Ga", "Ga", "O", "O", "O", "O", "Ga", "Ga", "Ga", "Ga", "O", "O", "O", "O", "O", "O", "O", "O", "Ga", "Ga", "Ga", "Ga", "O", "O", "O", "O", "Ga", "Ga", "Ga", "Ga", "O", "O", "O", "O", "O", "O", "O", "O", "Ga", "Ga", "Ga", "Ga", "O", "O", "O", "O", "Ga", "Ga", "Ga", "Ga", "O", "O", "O", "O", "In", "In", "Au", "In", "In", "In", "Au", "In", "In", "In", "In", "Au", "Au", "Au", "Au", "In", "In", "In", "In", "In", "In", "In", "In", "Au", "Au", "Au", "Au", "In", "In", "In", "In", "In", "In", "In", "In"], "cartesian_positions_angstrom": [[-4.065, 3.337, -15.326], [0.051, 4.953, -15.112], [-3.971, 7.954, -14.924], [-0.342, 0.147, -14.933], [-2.615, 5.596, -14.315], [-2.16, 9.918, -14.369], [0.983, 2.39, -13.982], [1.738, 7.219, -13.929], [-1.463, 3.474, -12.796], [-4.223, 3.718, -12.57], [0.72, 5.071, -12.23], [-4.486, 7.185, -12.145], [-3.169, 11.483, -12.077], [-6.08, 6.321, -10.794], [-3.191, 6.275, -10.705], [0.024, 6.356, -10.704], [3.138, 6.354, -10.676], [-1.527, 3.326, -10.26], [-3.037, 9.589, -10.22], [1.515, 3.484, -10.254], [-4.582, 8.483, -10.125], [-0.035, 9.421, -10.077], [-1.602, 8.469, -9.846], [0.042, 2.439, -9.831], [1.537, 8.496, -9.748], [-1.571, 6.547, -9.659], [1.546, 6.602, -9.523], [-4.578, 6.531, -9.391], [0.01, 0.564, -9.434], [-1.547, 4.7, -8.92], [1.561, 4.719, -8.814], [-3.014, 10.841, -8.777], [-4.606, 4.65, -8.776], [-3.075, 6.727, -8.096], [0.0, 6.744, -8.109], [-6.069, 6.785, -8.111], [3.064, 6.779, -8.072], [0.005, 4.886, -7.456], [-3.039, 4.846, -7.419], [3.049, 4.878, -7.424], [-1.535, 10.95, -7.392], [-4.541, 9.07, -7.163], [-1.517, 9.05, -7.067], [-0.003, 2.98, -7.095], [-3.052, 2.958, -7.052], [-3.038, 8.066, -6.803], [0.002, 8.052, -6.798], [-6.075, 8.133, -6.798], [-1.52, 1.99, -6.786], [-3.036, 11.349, -6.245], [-4.569, 5.22, -6.252], [1.527, 5.202, -6.258], [-1.52, 5.202, -6.274], [0.0, 7.609, -5.015], [-1.516, 1.5, -5.018], [-3.044, 7.621, -5.023], [-6.075, 7.64, -5.032], [-3.038, 10.878, -4.484], [-4.557, 4.751, -4.484], [1.519, 4.751, -4.484], [-1.519, 4.751, -4.484], [0.0, 3.757, -4.196], [-4.557, 9.885, -4.196], [-3.038, 3.757, -4.196], [-1.519, 9.885, -4.196], [0.0, 1.848, -3.866], [-4.557, 7.976, -3.866], [1.519, 7.976, -3.866], [-1.519, 7.976, -3.866], [-3.038, 12.213, -3.178], [-4.557, 6.085, -3.178], [1.519, 6.085, -3.178], [-1.519, 6.085, -3.178], [0.0, 8.141, -2.462], [-1.519, 2.013, -2.462], [-3.038, 8.141, -2.462], [-6.076, 8.141, -2.462], [0.0, 6.251, -1.775], [3.038, 6.251, -1.775], [-3.038, 6.251, -1.775], [-6.076, 6.251, -1.775], [0.0, 4.341, -1.445], [3.038, 4.341, -1.445], [-3.038, 4.341, -1.445], [-1.519, 10.469, -1.445], [0.0, 9.476, -1.156], [-1.519, 3.348, -1.156], [-3.038, 9.476, -1.156], [1.519, 3.348, -1.156], [0.0, 0.476, -0.616], [-4.557, 6.604, -0.616], [1.519, 6.604, -0.616], [-1.519, 6.604, -0.616], [0.0, 9.008, 0.616], [-1.519, 2.88, 0.616], [-3.038, 9.008, 0.616], [1.519, 2.88, 0.616], [0.0, 0.008, 1.156], [-4.557, 6.136, 1.156], [1.519, 6.136, 1.156], [-1.519, 6.136, 1.156], [0.0, 5.143, 1.445], [3.038, 5.143, 1.445], [-3.038, 5.143, 1.445], [-6.076, 5.143, 1.445], [0.0, 3.233, 1.775], [-4.557, 9.361, 1.775], [-3.038, 3.233, 1.775], [-1.519, 9.361, 1.775], [0.0, 1.343, 2.462], [-4.557, 7.471, 2.462], [1.519, 7.471, 2.462], [-1.519, 7.471, 2.462], [0.0, 9.527, 3.178], [-1.519, 3.399, 3.178], [-3.038, 9.527, 3.178], [1.519, 3.399, 3.178], [0.0, 7.636, 3.866], [-1.519, 1.509, 3.866], [-3.038, 7.636, 3.866], [-6.076, 7.636, 3.866], [0.0, 5.727, 4.196], [3.038, 5.727, 4.196], [-3.038, 5.727, 4.196], [-6.076, 5.727, 4.196], [-4.557, 4.734, 4.484], [-1.519, 4.734, 4.484], [-3.038, 10.861, 4.484], [1.519, 4.734, 4.484], [0.003, 1.866, 5.011], [-4.558, 7.988, 5.018], [1.512, 7.99, 5.028], [-1.514, 7.986, 5.027], [-4.562, 4.294, 6.272], [-1.525, 4.272, 6.25], [-3.024, 10.381, 6.258], [1.518, 4.273, 6.253], [-4.56, 7.514, 6.789], [-0.004, 1.379, 6.778], [-1.511, 7.526, 6.802], [1.523, 7.511, 6.803], [3.038, 6.499, 7.0], [-3.032, 6.539, 7.074], [-6.079, 6.527, 7.099], [0.001, 6.539, 7.157], [0.002, 4.613, 7.406], [3.042, 4.603, 7.414], [-3.039, 4.644, 7.419], [-1.523, 10.76, 7.44], [0.015, 2.732, 8.046], [-4.557, 8.843, 8.081], [-3.075, 2.74, 8.095], [-1.484, 8.853, 8.119], [-1.521, 4.772, 8.785], [1.528, 4.767, 8.83], [-3.042, 10.894, 8.829], [-4.538, 4.825, 8.883], [1.495, 2.859, 9.485], [-1.53, 2.878, 9.451], [-3.039, 8.998, 9.518], [-0.002, 9.063, 9.493], [3.035, 7.121, 9.579], [-2.995, 7.098, 9.823], [-6.115, 7.071, 9.892], [0.064, 7.05, 10.095], [1.68, 6.01, 10.218], [-1.507, 6.04, 10.19], [4.49, 6.111, 10.162], [-4.546, 6.169, 10.242], [-4.586, 9.228, 10.633], [-0.034, 3.18, 10.617], [-1.506, 9.327, 10.678], [-3.064, 3.092, 10.743], [0.606, 7.765, 12.317], [-2.314, 4.646, 12.235], [3.24, 5.878, 12.398], [-0.207, 2.458, 12.612], [-1.853, 10.306, 12.516], [-4.614, 9.067, 12.728], [-4.526, 6.219, 12.831], [1.124, 4.978, 14.104], [-2.116, 7.566, 14.159], [-6.83, 6.322, 14.604], [-2.787, 3.227, 14.704], [-1.132, 5.283, 15.693], [2.789, 6.816, 15.53], [-4.951, 8.128, 15.532], [-1.035, 9.933, 15.472], [-3.684, 10.398, 16.438], [-3.802, 5.772, 16.5], [0.214, 7.518, 16.52], [0.01, 2.775, 16.485], [-1.23, 5.134, 18.495], [2.915, 6.696, 18.34], [-5.054, 8.197, 18.366], [-0.953, 9.843, 18.314], [-3.943, 5.74, 19.376], [0.286, 7.324, 19.311], [-0.072, 2.63, 19.4], [-3.578, 10.374, 19.304], [1.423, 4.775, 20.415], [-6.573, 6.314, 20.39], [-2.382, 7.906, 20.228], [-2.745, 3.259, 20.332], [-3.868, 5.658, 22.181], [0.308, 7.145, 22.134], [-0.201, 2.56, 22.273], [-3.603, 10.307, 22.139]]}}], "notes_on_the_results": {"notes": ["at electron barriers under 0.31 eV the Fermi level is inside r²SCAN's own conduction band, whose electrons may hold the barrier up", "the search could add or remove atoms at the chemical potentials given, as if from a reservoir, and the interface energy includes what that gained; had the two crystals been their only source, with pure elements left over, the same cells would give 1.51 J/m², or less if those elements reacted in turn", "the valence edge is the highest level on the k-mesh, without spin–orbit coupling, so the gap and the hole barrier may be a little over this method's converged values"]}, "run_times": ["structure search with the learned potential PET-MAD, 3 runs (154 to 208 atoms): 832 to 859 s each on 16 vCPUs (AMD EPYC).", "r²SCAN relaxation, 3 runs (154 to 208 atoms): 308 to 635 s each on 16 vCPUs (Intel Xeon).", "r²SCAN single point (154 atoms): 1,214 s on 16 vCPUs (Intel Xeon).", "r²SCAN single point, 2 runs (207 to 208 atoms): 276 to 308 s each on 60 vCPUs (Intel Xeon)."]}